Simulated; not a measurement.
{"formula": "KNaPaCl6", "space_group": "P-31c", "property": "refractive index and optical absorption", "method": {"name": "r²SCAN+rVV10 by independent particles, moved to HSE06's gap, without excitons, local fields, phonons or spin–orbit coupling", "program": "dft", "known_error": "We have no test on magnets, and in our tests on 54 other crystals with direct gaps over 1.2 eV, it missed the refractive index measured below the gap by 3% on average."}, "notes": ["Spin–orbit coupling, which is left out, splits a partly filled f shell, and may change the gap and this spectrum markedly.", "The onsets share the error of HSE06's gap. We have no test on such magnets, and in our tests on four magnetic dioxides of actinides HSE06 missed the measured gap by 0.3 eV on average.", "The remaining notes are on the crystal's structure and ground state.", "Few compounds of Pa have been made, so a missing competing phase is likelier than usual.", "A partly filled 5f shell has several states in r²SCAN, and a calculation can end in one that is up to 0.1 eV per atom above the lowest, with another gap and another ranking of the magnetic orders.", "r²SCAN puts the filled 5f levels of protactinium too high and the empty ones too low, so the real gap may be much wider than r²SCAN's, as it was by 1.5 to 2 eV in our tests of three dioxides.", "With spin–orbit coupling a gap in r²SCAN+rVV10 is usually too narrow, so it needn't be nearer the real one than the gap without.", "r²SCAN+rVV10 can choose the wrong magnetic order, or give one to a crystal that really has none."], "caution": "Some of these results are doubtful; see the notes after them.", "values": {"refractive_index_at_long_wavelengths": 1.61, "electronic_permittivity": 2.59, "refractive_index_at_589_nm": 1.63, "refractive_index_at_589_nm_by_polarisation": {"across c": 1.63, "along c": 1.62}, "birefringence_at_long_wavelengths": 0.011, "birefringence_at_589_nm": 0.012, "abbe_number": 47, "onset_of_direct_absorption_at_1_per_μm_eV": 4.9, "onset_above_band_gap_eV": 1.42, "onset_of_direct_absorption_at_10_per_μm_eV": 5.06, "direct_absorption_at_589_nm_per_μm": 0, "efficiency_of_an_ideal_solar_cell_0.5_μm_thick_by_direct_absorption_percent": 0.1}, "structure": {"cell": {"a": 7.067, "c": 12.899}, "sites": [["K", "2b", 0, 0, 0], ["Na", "2c", "1/3", "2/3", 0.25], ["Pa", "2d", "2/3", "1/3", 0.25], ["Cl", "12i", 0.0134, 0.3703, 0.6329]], "relaxed_in": "r²SCAN+rVV10", "starting_structure": "a calculated one from the Alexandria database"}, "ground_state": {"method": "r²SCAN+rVV10", "program": "dft", "energy_above_hull_meV_per_atom": 6, "magnetic_order": "ferromagnetic", "kind_of_order_is_decided_in_this_method": false}, "notes_on_the_results": {"notes": ["Every transition is moved up by 2.12 eV, which makes the least direct gap 3.49 eV, as in HSE06. That is also its band gap, to within 0.02 eV.", "The transition across r²SCAN+rVV10's least direct gap, at M, is forbidden or nearly so: its Kane energy 2|p|²/m is under 0.01 eV. No transition at that point up to 3.0 eV higher has a mean Kane energy of 1 eV.", "Direct absorption that is under 1 per μm, but can still matter in a thick piece, begins at the least direct gap of 3.49 eV.", "The polarisations' onsets lie close together: their spread, from where one reaches 1 per μm to where all do, is 0.03 eV.", "Up to 10 eV, the mean ε₂, smoothed by 0.1 eV, has peaks of 0.46 at 5.1 eV, 1.9 at 7.2 eV, 4.2 at 8.7 eV and 4.5 at 9.2 eV.", "The shift exceeds the gap that it corrects, so the strength of the absorption near the edge is uncertain. Where that absorption is strong, the index is uncertain too, even at long wavelengths. In a magnet one shift for all transitions is crude, and those within an ion's own shell, which colour many such crystals, are missing. With Pa, spin–orbit coupling could lower the edge by anything from almost nothing to about 1.2 eV, and no value from this spectrum is corrected for that. If p, d or f levels of Pa form a band edge, spin–orbit coupling mixes them, which can brighten a weak or forbidden transition, though not one that parity forbids. r²SCAN+rVV10 misplaces the f levels of Pa, so the transitions from or to them are unreliable.", "The remaining notes are on the crystal's structure and ground state.", "The ground state's moments on protactinium are the spins alone, without the orbital moments that spin–orbit coupling brings. The real moments on protactinium, and their order, may be quite different, or they may vanish.", "The magnetic order is undecided, since the lowest states are too close to rank with confidence. The spins lie 7.1 Å or more apart and hardly couple, so they would be paramagnetic at all but the lowest temperatures."]}, "run_times": {"this_property": ["HSE06 single point with band energies (18 atoms, 18 k-points, bands at 4 k-points, spin-polarised): 3.2 min on 16 vCPUs (AMD EPYC).", "HSE06 single point with band energies (18 atoms, 18 k-points, bands at 4 k-points, spin-polarised): 2.3 min on 32 vCPUs (Intel Xeon).", "PBEsol+U single point, 2 runs (18 atoms, 2×2×2 k-mesh, spin-polarised): 16 to 18 s each on 4 vCPUs (Intel Xeon).", "PBEsol+U search for the lowest filling of the orbitals (18 atoms, 2×2×2 k-mesh, spin-polarised, light settings): 57 s on 4 vCPUs (Intel Xeon).", "r²SCAN+rVV10 single point with independent-particle optics, 2 runs (18 atoms, 75 k-points, spin-polarised): 36 s (1 k-point for the optics, 53 empty bands) and 3.7 min (121 empty bands, k·p interpolation between the k-points) on 16 vCPUs (AMD EPYC).", "Together these used 3.3 vCPU-hours."]}}